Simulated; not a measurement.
{"step": "SiFCH3* → SiCH3* + F*", "face": "Ti₅Si₃(0001)", "about": "Part of a network of reactions for the thermal atomic layer deposition of Ti5Si3 on itself. The slab was cut from the crystal at rev-vdW-DF2's lattice (a = 7.444, c = 5.105 Å), and is 7.7 Å thick, with its lowest 53% of atoms held and Si and Ti outermost. In rev-vdW-DF2 it had the lowest surface energy of 13 endings of 3 low-index faces that aren't polar, each in its smallest cell, at chemical potentials midway between those of the film's equilibria with its two neighbouring solids. It's a magnet in rev-vdW-DF2, with up to 0.3 μB on an atom, and the learned potentials that proposed its structures take no spin. In rev-vdW-DF2's tests of this slab with Cl, CO and an adatom, a finer k-mesh than the energies' moved an energy of adsorption by up to 0.005 eV (0.2%), and more held layers by 0.08 eV (3.8%), where the percentages are of those energies' mean size. The moments lie in the slab's held underside, and the calculated crystal has none. They vary by a few μB a cell with the method and the k-mesh, at little cost in energy. r²SCAN+rVV10 would make the clean slab a stronger magnet, and 10 meV an atom lower than without spin, but that state isn't used.", "method": "Plane-wave PAW DFT in our DFT code. rev-vdW-DF2 made the structures and vibrations, from starts that learned potentials proposed, and r²SCAN+rVV10, optB88-vdW and RPBE are single points on those structures. optB88-vdW is close kin to rev-vdW-DF2, so their agreement shows little, and RPBE has no dispersion, so it binds large fragments too weakly. A star marks what is adsorbed. Each fragment is alone in its cell on a clean face, where a film that grows is crowded and rough. Energies are electronic, with no zero-point energy unless they say so. The slab is Ti54Si36, with its lowest 48 atoms held, in a cell of 1.44 nm² by 25 Å, with a dipole correction. Its k-mesh is 2×2 shifted for structures and 3×3 shifted for energies, which are extrapolated from a Gaussian smearing of 0.2 eV. Each energy had a search for lower electronic states. rev-vdW-DF2's also tested for a magnet, and the other methods have spin only where it found one. Wavenumbers are with the slab held still, so by the reduced mass the stretch of a bond to one of its atoms is too low, by up to about half where that atom is much the lighter. Reactants and products are each at their lowest found, and apart, from runs that aren't among those timed here. Atoms count as bonded within 1.22 times the sum of their covalent radii plus 0.1 Å, and hollows of different stacking aren't told apart.", "search": "The learned potential PET-MAD began 18 scans and 40 guesses with the bonds half made, and refined the lowest, which it also tried at 24 other places. Another learned potential climbed from 32 copies of the lowest tops. DFT tried 2 of the lowest paths, and a lower one may exist. Moves between sites and conformers are taken to be faster than the step. One calculator jumped between all these structures, which is the likely cause of any warning on its trajectory's energy.", "known_errors": ["Against 15 barriers of small molecules on Ru, Rh, Ir and NiAl, derived from measurements (three are those of functionals that match molecular beams, one of them RPBE), the mean absolute error was 0.41 eV (46% of the mean size) in rev-vdW-DF2, 0.50 (55%) in r²SCAN+rVV10, 0.35 (39%) in optB88-vdW and 0.16 (18%) in RPBE. On average rev-vdW-DF2 put the 7 from the gas 0.56 eV (77%) too low, the 5 splittings on the surface 0.29 eV (31%) too low and the 3 recombinations 0.28 eV (22%) too high. In rev-vdW-DF2, 29 differences between them of over 0.2 eV (0.87 on average) were 58% off, and 86% had the right sign. So rev-vdW-DF2 missed our pass mark (0.2 eV and 25%, with differences under 50% off and 85% right in sign). RPBE met it. Trends between faces are barely tested. No measured case had a halogen, a precursor or a large ligand, or was on Mo or a silicide.", "A random 162 steps were searched again on PET-MAD alone, about three times as hard and from another seed. In rev-vdW-DF2 its top was over 0.1 eV lower (about 14% of a typical barrier) in 24, and that much higher in 11. Only 10 of the lower ones were converged saddles that lead to the products, and those were at most 0.5 eV lower.", "As a test of the program alone, VASP made r²SCAN+rVV10 single points on the same structures for 1099 steps of smaller fragments without spin. Its barriers differed from our DFT code's by a mean 0.004 eV (0.6% of their mean size), and by at most 0.03."], "outcome": "The top is a saddle that was converged on DFT's forces, with a negative curvature along its mode. DFT relaxations from its two sides gave the structures before and after it. Those could stop at 0.05 eV/Å, so either may be a shelf and no true minimum.", "top_above_the_reactants_eV": {"rev-vdW-DF2": 0.12, "r²SCAN+rVV10": 0.18, "optB88-vdW": 0.13, "RPBE": 0.13, "range": "0.06 eV, 43% of their mean size (0.06 eV without RPBE)"}, "reaction_energy_eV": {"rev-vdW-DF2": -0.92, "r²SCAN+rVV10": -0.96, "optB88-vdW": -0.88, "RPBE": -0.73, "range": "0.23 eV, 26% of their mean size (0.08 eV without RPBE)", "signs": "agree"}, "rates": {"about": "By transition-state theory, at kT/h over the highest in free energy of the top and the two sides, with no tunnelling, diffusion or count of equivalent paths. Where two fragments meet, a constant is per site, and is to be multiplied by both coverages. The adsorbate's atoms vibrate harmonically on a rigid slab, with imaginary modes and those under 50 cm⁻¹ raised to that, which understates the entropy of what is loosely bound.", "°C": [200, 300, 400], "forward": {"rev-vdW-DF2_zero_point_change_to_the_top_eV": -0.02, "rev-vdW-DF2_prefactor_over_the_top_at_300_°C_per_s": "5.8e+12", "log10_rate_constant_per_s": {"rev-vdW-DF2": [11.6, 11.8, 12.0], "r²SCAN+rVV10": [11.0, 11.3, 11.6], "optB88-vdW": [11.5, 11.7, 11.9], "RPBE": [11.6, 11.8, 12.0], "range": [0.6, 0.5, 0.4], "range_without_RPBE": [0.6, 0.5, 0.4]}}, "backward": {"rev-vdW-DF2_zero_point_change_to_the_top_eV": -0.01, "rev-vdW-DF2_prefactor_over_the_top_at_300_°C_per_s": "5.9e+12", "log10_rate_constant_per_s": {"rev-vdW-DF2": [1.8, 3.7, 5.1], "r²SCAN+rVV10": [0.7, 2.8, 4.3], "optB88-vdW": [2.1, 4.0, 5.3], "RPBE": [3.8, 5.4, 6.5], "range": [3.1, 2.6, 2.2], "range_without_RPBE": [1.4, 1.2, 1.0]}}}, "in_rev-vdW-DF2": {"apart": {"SiFCH3*": "C to 1 Ti; H to 1 Ti; Si to 3 Ti; F to 1 Ti", "SiCH3*": "C to 1 Ti; H to 1 Ti; Si to 1 Si and 3 Ti", "F*": "F to 3 Ti"}, "along_the_path": {"before": {"eV_against_the_top_on_the_structures_mesh": -0.12, "parting_Si5–F6_Å": 1.8, "bonded": "C to 1 Ti; H to 1 Ti; Si to 3 Ti; F to 1 Ti"}, "top": {"eV_against_the_top_on_the_structures_mesh": 0.0, "parting_Si5–F6_Å": 2.28, "bonded": "C to 1 Ti; H to 1 Ti; Si to 1 Si and 3 Ti; F to 1 Ti"}, "after": {"eV_against_the_top_on_the_structures_mesh": -0.07, "parting_Si5–F6_Å": 2.95, "bonded": "C to 1 Ti; H to 1 Ti; Si to 1 Si and 3 Ti; F to 1 Ti"}}, "at_the_top": {"bonds_to_the_slab_Å": {"C1–Ti(s)": [2.63], "H2–Ti(s)": [2.13], "Si5–Ti(s)": [2.39, 2.6, 2.8], "Si5–Si(s)": [2.85], "F6–Ti(s)": [1.88]}, "own_bonds_Å": {"C1–H2": 1.13, "C1–H3": 1.1, "C1–H4": 1.1, "C1–Si5": 1.9, "Si5–F6": 2.28}, "bader_charge_e": -1.05, "bader_charges_e": {"C1": -0.74, "H2": -0.04, "H3": 0.04, "H4": 0.06, "Si5": 0.35, "F6": -0.72}, "work_function_eV": {"clean": 4.54, "with_it": 4.56}, "d_band_centre_of_the_bonded_atoms_when_clean_eV": 0.95, "moment_of_the_cell_μB": {"clean": 2.07, "with_it": 0.21}, "largest_move_of_a_slab_atom_Å": 0.33, "wavenumbers_cm-1": "140i 134 152 159 202 246 254 270 464 657 730 774 1284 1307 1417 2605 2971 3034", "structure_Å": "C1 0.00 0.00 2.48; H2 0.92 0.10 1.83; H3 -0.01 0.91 3.09; H4 0.21 -0.88 3.11; Si5 -1.69 -0.28 1.66; F6 -1.50 -2.52 2.00; Ti(s) 0.13 0.09 -0.15; Ti(s) -1.51 -2.61 0.12; Ti(s) -3.16 0.10 -0.19; Si(s) -1.53 2.05 0.01"}}, "doubts": ["Some of these results are doubtful; see the notes after them."], "notes_on_the_results": {"doubts": ["SiFCH3* has no spin in r²SCAN+rVV10, which would make the slab a stronger magnet. Its energy includes rev-vdW-DF2's change with spin less the clean slab's, of -0.01 eV.", "SiFCH3* had the program's warning on its electronic state: unconfirmed state.", "SiCH3* has no spin in r²SCAN+rVV10, which would make the slab a stronger magnet. Its energy includes rev-vdW-DF2's change with spin less the clean slab's, of -0.01 eV.", "SiCH3* had the program's warning on its electronic state: unconfirmed state.", "F* has no spin in r²SCAN+rVV10, which would make the slab a stronger magnet. Its energy includes rev-vdW-DF2's change with spin less the clean slab's, of -0.04 eV.", "F* had the program's warning on its electronic state: changed order, unconfirmed state.", "The top has no spin in r²SCAN+rVV10, which would make the slab a stronger magnet. Its energy includes rev-vdW-DF2's change with spin less the clean slab's, of -0.01 eV.", "The top had the program's warning on its electronic state: unconfirmed state."]}, "run_times": ["a search for a fragment's poses with the learned potential PET-MAD (96 atoms): 752 s on 16 vCPUs (AMD EPYC).", "a search for a step's saddles with the learned potential PET-MAD (96 atoms): 617 s on 16 vCPUs (Intel Xeon).", "rev-vdW-DF2 search for a saddle and its ends in our DFT code, with the learned potential PET-MAD choosing the steps (96 atoms): 1,775 s on 16 vCPUs (AMD EPYC).", "rev-vdW-DF2 relaxation of a slab in our DFT code (90 atoms): 360 s on 16 vCPUs (AMD EPYC).", "rev-vdW-DF2 single point on a slab in our DFT code, with a search for lower electronic states, 5 runs (90 to 96 atoms): 38 to 9,352 s each on 16 vCPUs (AMD EPYC, Intel Xeon).", "r²SCAN+rVV10 single point on a slab in our DFT code, with a search for lower electronic states, 2 runs (90 to 96 atoms): 181 to 334 s each on 16 vCPUs (AMD EPYC, Intel Xeon).", "optB88-vdW single point on a slab in our DFT code, with a search for lower electronic states, 2 runs (90 to 96 atoms): 889 to 2,394 s each on 16 vCPUs (AMD EPYC).", "RPBE single point on a slab in our DFT code, with a search for lower electronic states, 2 runs (90 to 96 atoms): 1,175 to 1,448 s each on 16 vCPUs (AMD EPYC, Intel Xeon).", "searches for saddles and their ends with a learned potential, and not DFT (96 atoms): 26 s on one shared H100.", "rev-vdW-DF2 force constants of an adsorbate by finite differences in our DFT code (96 atoms): 1,586 s on 16 vCPUs (AMD EPYC)."]}